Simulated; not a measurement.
{"formula": "FeV2O6", "space_group": "C2/m", "property": "lattice thermal conductivity", "of": {"temperature_K": 300}, "method": {"name": "the phonons' Boltzmann equation with three-phonon, four-phonon and isotope scattering but none by spins, and wave-like tunnelling between branches, on forces from r²SCAN+U", "program": "The DFT code, phono3py 4.13 and FourPhonon 1.3, with our own scripts for the force constants", "known_error": "In our test of r²SCAN near 300 K on 44 crystals that are bonded in three dimensions, it lay typically 13% above single crystals' measured values and 50% above polycrystals', and one in ten was off by a factor of 2. None of those was a metal or a magnet, or held hydrogen."}, "notes": ["The crystal is taken as perfectly ordered, and any mixing of its elements on one kind of site, as in a solid solution, would usually lower the conductivity, and greatly if their masses differ widely.", "The conductivity is a mean over directions, for the perfect lattice as it is at 0 K, whether or not that survives to this temperature.", "The force constants were fitted to the forces in 78 randomly displaced supercells, with Born charges found by perturbation theory with PBEsol+U, on the crystal as relaxed in that, with a U of 3.5 eV on Fe and 2.4 eV on V.", "The forces are those of the antiferromagnetic state that was calculated, at 0 K. Heat that the spins carry is left out, and so is their scattering of phonons. That scattering would lower the lattice's part, above all where the spins are disordered. In our test at 300 K, MnF₂, MnO and MnTe, and NiO and Fe₂O₃ with a U, came out at 0.7 to 1.4 times their measured conductivities, but Cr₂O₃ at 3.4 times.", "The strongest bonds set the cubic forces' share, which says little of a loosely held atom.", "The carriers' medians are weighted by the heat that each mode carries, and that of the free path needn't be the product of the other two. These medians follow whichever modes still carry the heat, so more scattering can raise them.", "The carriers' speed along a direction is only its part that way, and the figures that name no direction are of the mean.", "Branches are counted from the lowest at each wavevector.", "The phonons' mesh has 1,050 wavevectors, and a listed mode's share of the heat is that of all its equivalent wavevectors together. The modes nearest Γ also stand for the longer waves that the mesh misses, so their shares, and those of the lowest frequencies, depend on the mesh.", "Tunnelling between branches is in the conductivity, and is left out of the shares of the heat and of the medians.", "An element's sites are numbered in the order in which the structure lists them.", "The heat capacity and the diffusivity too are the vibrations' alone.", "Wavevectors q are in the reciprocal axes of the conventional cell.", "The remaining notes are on the crystal's structure and ground state.", "In our tests on oxides, the gap in r²SCAN with a U missed measured ones by 0.5 eV on average, and was about as often too wide as too narrow.", "r²SCAN+U can choose the wrong magnetic order, or give one to a crystal that really has none."], "caution": "The crystal's structure or ground state is in some doubt; see the notes after the results.", "values": {"conductivity_W_per_m_K": 4.6, "conductivity_by_axis_W_per_m_K": {"a": 3.9, "b": 6.8, "c": 3.6}, "principal_conductivities_W_per_m_K": [2.6, 4.3, 6.8], "isotopically_pure_conductivity_W_per_m_K": 4.6, "conductivity_in_100_nm_grains_W_per_m_K": 3.9, "conductivity_by_axis_within_one_100_nm_grain_W_per_m_K": {"a": 3.1, "b": 6.1, "c": 3.0}, "frequency_below_which_heat_is_carried_in_100_nm_grains_cm-1": {"50%": 111, "90%": 554}, "percent_of_heat_by_the_lowest_three_branches_in_100_nm_grains": 57, "lattice_thermal_diffusivity_mm2_per_s": 1.7, "isochoric_heat_capacity_MJ_per_m3_K": 2.68, "heat_carriers": {"median_free_path_nm": 6.8, "median_speed_km_per_s": 3.3, "median_lifetime_ps": 2.4, "percent_of_heat_capacity_that_carries_half_the_heat": 3.1}, "heat_carriers_along_the_best_direction": {"median_speed_km_per_s": 2.8, "median_lifetime_ps": 1.4, "percent_of_heat_capacity_that_carries_half_the_heat": 3.6}, "heat_carriers_along_the_worst_direction": {"median_speed_km_per_s": 1.9, "median_lifetime_ps": 2.6, "percent_of_heat_capacity_that_carries_half_the_heat": 1.5}, "frequency_below_which_heat_is_carried_cm-1": {"50%": 96, "90%": 497}, "percent_of_heat_by_frequency_cm-1": {"0 to 100": 52, "100 to 200": 20, "200 to 300": 6, "300 to 400": 6, "400 to 500": 5, "500 to 600": 3, "600 to 700": 3, "over 700": 4}, "percent_of_heat_by_branch": {"1": 22, "2": 21, "3": 20, "4": 4, "5": 3, "6": 1, "7 to 27": 30}, "modes_that_carry_the_most_heat": [{"branch": 3, "at": "q = (0, 0, 1/7)", "equivalent_wavevectors": 2, "frequency_cm-1": 41, "speed_km_per_s": 6.2, "lifetime_ps": 14, "percent_of_heat": 2.0}, {"branch": 2, "at": "q = (1/5, 0, −1/7)", "equivalent_wavevectors": 2, "frequency_cm-1": 31, "speed_km_per_s": 3.4, "lifetime_ps": 40, "percent_of_heat": 1.8}, {"branch": 3, "at": "q = (1/5, 1/15, −1/7)", "equivalent_wavevectors": 4, "frequency_cm-1": 73, "speed_km_per_s": 6.0, "lifetime_ps": 6.3, "percent_of_heat": 1.4}, {"branch": 1, "at": "q = (1/5, 0, −1/7)", "equivalent_wavevectors": 2, "frequency_cm-1": 30, "speed_km_per_s": 3.6, "lifetime_ps": 28, "percent_of_heat": 1.4}, {"branch": 3, "at": "q = (1/5, 0, 0)", "equivalent_wavevectors": 2, "frequency_cm-1": 35, "speed_km_per_s": 5.0, "lifetime_ps": 14, "percent_of_heat": 1.4}, {"branch": 3, "at": "q = (0, 1/15, 0)", "equivalent_wavevectors": 2, "frequency_cm-1": 46, "speed_km_per_s": 6.7, "lifetime_ps": 9.2, "percent_of_heat": 1.3}, {"branch": 3, "at": "q = (1/5, 0, −1/7)", "equivalent_wavevectors": 2, "frequency_cm-1": 57, "speed_km_per_s": 6.5, "lifetime_ps": 7.9, "percent_of_heat": 1.2}, {"branch": 2, "at": "q = (1/5, 1/15, 0)", "equivalent_wavevectors": 4, "frequency_cm-1": 32, "speed_km_per_s": 3.1, "lifetime_ps": 20, "percent_of_heat": 1.2}], "heat_capacity_weighted_anharmonic_linewidth_percent_of_frequency": 3.3, "cubic_forces_at_classical_thermal_displacements_percent_of_harmonic": 15, "four_phonon_percent_of_heat_carrying_phonons_scattering": 8, "tunnelling_percent_of_conductivity": 10}, "structure": {"cell": {"a": 9.302, "b": 3.493, "c": 6.699, "beta": 110.43}, "sites": [["Fe", "2a", 0, 0, 0], ["V", "4i", 0.1973, 0, 0.6592], ["O", "4i", 0.0398, 0, 0.7256], ["O", "4i", 0.3049, 0, 0.4327], ["O", "4i", 0.3466, 0, 0.886]], "relaxed_in": "r²SCAN+U (U = 2.5 eV on Fe and 1 eV on V)", "starting_structure": "a calculated one from the Alexandria database"}, "ground_state": {"method": "r²SCAN+U", "program": "dft", "energy_above_hull_meV_per_atom": 13, "magnetic_order": "antiferromagnetic", "kind_of_order_is_decided_in_this_method": false}, "notes_on_the_results": {"notes": ["The direction of the lowest principal value lies 31° from the normal to a and b.", "The conductivity would be 9% higher without four-phonon scattering, and 3% lower in the relaxation-time approximation.", "Our own correction for the longest sound waves, which phono3py's mesh samples poorly, gives 8% of the conductivity.", "The grains' walls are taken to scatter every phonon. The conductivity in grains includes 0.45 W/(m K) of tunnelling, which was calculated again with the walls' scattering added to the modes' widths. The values by axis within one grain include tunnelling.", "Tunnelling isn't calculated again for the mean values without four-phonon scattering and with one isotope of each element, but is held at 0.45 W/(m K).", "By the fitted force constants, the lowest optical mode at Γ is 129 cm⁻¹, moving the atoms mostly along b, with 74% of its kinetic energy on Fe and 18% on V; and the lowest mode of the waves that double the cell, at q = (0, 0, 1/2), is 29 cm⁻¹, with 39% of its kinetic energy on V, 35% on O (16% on O1 and 15% on O3) and 26% on Fe. Under 40 cm⁻¹ the fit can be off by tens of cm⁻¹, and can hide a weak instability. A mode can be low because its atoms are heavy, so these shares needn't show which atom is held most loosely.", "A separate calculation of its harmonic spectrum, by frozen waves, found no imaginary mode at its own wavevectors.", "The remaining notes are on the crystal's structure and ground state.", "The magnetic order is undecided, since the lowest states are too close to rank with confidence."]}, "run_times": {"this_property": ["Drawing of randomly displaced supercells: 2 s on 4 vCPUs (AMD EPYC).", "r²SCAN+U single point, 82 runs (spin-polarised): from 52 s (72 atoms, 12 k-points) to 5.4 min (90 atoms, 12 k-points) on 16 vCPUs, summing to 3.4 h.", "PBEsol+U single point, 4 runs (18 atoms, spin-polarised): from 6 s (36 k-points, light settings) to 22 s (54 k-points) on 4 vCPUs (Intel Xeon), summing to 50 s.", "PBEsol+U single point (18 atoms, 225 k-points, spin-polarised): 18 s on 16 vCPUs (Intel Xeon).", "PBEsol+U search for the lowest filling of the orbitals, 2 runs (18 atoms, 15 k-points, spin-polarised, light settings): 13 to 62 s each on 4 vCPUs (Intel Xeon).", "PBEsol+U relaxation (18 atoms, 54 k-points, spin-polarised, 10 steps): 23 s on 16 vCPUs (Intel Xeon).", "PBEsol+U single point with band energies, 3 runs (18 atoms, 225 k-points, spin-polarised): from 18 s (bands at 15 k-points) to 44 s (bands at 103 k-points) on 16 vCPUs (Intel Xeon), summing to 86 s.", "PBEsol+U DFPT permittivity and Born charges with their ground state (18 atoms, 96 k-points, further k-points of its own for the field's response, spin-polarised): 3.0 min on 16 vCPUs (Intel Xeon).", "phono3py and FourPhonon, phonon Boltzmann transport with three-phonon scattering and randomly sampled four-phonon processes, after a fit of force constants to given forces (9 atoms, 1,050 three-phonon q-points): 7.1 min on 16 vCPUs (AMD EPYC).", "Together these used 58 vCPU-hours."]}}